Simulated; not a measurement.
{"formula": "Zr4RhAl", "space_group": "I422", "property": "electric field gradients and quadrupole couplings", "method": {"name": "r²SCAN", "program": "dft", "known_error": "In our tests on 74 crystals, 83 quadrupole couplings of various elements lay typically 10% from the measured ones, and within 25% four times in five, though small ones can be far off."}, "notes": ["The gradients are for atoms at rest. Vzz is the tensor's principal value of largest size. A coupling is the size of eQVzz/h, for the isotope's tabulated quadrupole moment Q (Stone, IAEA, INDC(NDS)-0833, 2021)."], "caution": "Some of these results are doubtful; see the notes after them.", "structure": {"cell": {"a": 6.747, "c": 5.325}, "sites": [["Zr", "8j", 0.3417, 0.8417, 0.25], ["Rh", "2a", 0, 0, 0], ["Al", "2b", 0, 0, 0.5]], "relaxed_in": "r²SCAN", "starting_structure": "a calculated one from the Alexandria database"}, "values": {"sites": {"Zr": {"Vzz_1e21_V_per_m2": -7.79, "asymmetry": 0.74, "isotope": "91Zr", "quadrupole_coupling_size_MHz": 33.1, "highest_NQR_line_MHz": 9.16}, "Rh": {"Vzz_1e21_V_per_m2": -5.55, "asymmetry": 0.0}, "Al": {"Vzz_1e21_V_per_m2": 1.03, "asymmetry": 0.0, "Vzz_axis": "along c (towards a neighbouring Rh)", "isotope": "27Al", "quadrupole_coupling_size_MHz": 3.67, "highest_NQR_line_MHz": 1.1}}}, "ground_state": {"method": "r²SCAN", "program": "dft", "energy_above_hull_meV_per_atom": 36, "magnetic_order": "none"}, "notes_on_the_results": {"notes": ["By Löwdin's projections, Al's p orbital along the axis of Vzz holds 0.84 electrons, and the two across it 0.92 each on average. These counts move charge from anions to cations, so they compare only between sites with like neighbours, and to about 0.03 electron. In our tests an imbalance of under 0.2 electron followed the gradient poorly.", "At Zr and Rh, a coarser mesh of k-points may change the gradient by up to a quarter, or by 0.04 × 10²¹ V/m² where it is small."]}, "run_times": {"this_property": ["r²SCAN single point with electric field gradients (6 atoms, 16×16×16 k-mesh): 17 s on 16 vCPUs (AMD EPYC).", "r²SCAN single point with electric field gradients (6 atoms, 1,536 k-points): 18 s on 4 vCPUs (AMD EPYC).", "r²SCAN single point (6 atoms, 720 k-points): 21 s on 4 vCPUs (AMD EPYC).", "Together these used 7.1 vCPU-minutes."]}}